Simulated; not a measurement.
{"formula": "C11H20N2O4", "space_group": "P-1", "property": "effective masses", "method": {"name": "r²SCAN+rVV10 without spin–orbit coupling or phonons, as the bare bands' conductivity masses, averaged over each edge's carriers at 300 K", "program": "The DFT code and BoltzTraP2 26.3.1"}, "notes": ["A carrier's mass is the harmonic mean over directions.", "The distance to the next band is the least at one k-point, among the states within 0.1 eV of the edge.", "A density-of-states mass gives the effective density of states at 300 K, and can lie under the conductivity mass where a band isn't parabolic.", "Coordinates of k are in the reciprocal axes of the conventional cell.", "The remaining notes are on the crystal's structure and ground state.", "In a crystal of molecules, the gap in r²SCAN+rVV10 was typically 35 to 45% narrower than by G₀W₀ in our tests."], "caution": "Some of these results are doubtful; see the notes after them.", "values": {"electron_mass_mₑ": 1.2, "electron_masses_by_direction_mₑ": {"at 24° from the normal to the bc plane": 0.9, "at 15° from [1−10]": 1.0, "at 13° from c": 3.1}, "electron_density_of_states_mass_mₑ": 1.6, "effective_density_of_conduction_states_at_300_K_per_cm3": 5.1e+19, "conduction_bottom_at": "Γ", "distance_to_the_next_conduction_band_eV": 0.2, "hole_mass_mₑ": 6.7, "hole_masses_by_direction_mₑ": {"at 5° from a": 3.2, "at 18° from the normal to the ac plane": 8.6, "normal to the ab plane": 46}, "hole_density_of_states_mass_mₑ": 5.4, "effective_density_of_valence_states_at_300_K_per_cm3": 3.1e+20, "valence_top_at": "zone-boundary point k = (0.5, 0, −0.5)", "distance_to_the_next_valence_band_eV": 0.2}, "structure": {"cell": {"a": 6.747, "b": 7.396, "c": 12.007, "alpha": 100.71, "beta": 104.65, "gamma": 105.07}, "sites": [["C", "2i", 0.0041, 0.4233, 0.1855], ["C", "2i", 0.2081, 0.2274, 0.132], ["C", "2i", 0.2081, 0.2466, 0.4683], ["C", "2i", 0.2998, 0.7634, 0.1685], ["C", "2i", 0.2982, 0.2661, 0.6785], ["C", "2i", 0.3229, 0.5539, 0.6081], ["C", "2i", 0.3382, 0.5663, 0.1455], ["C", "2i", 0.353, 0.0758, 0.6682], ["C", "2i", 0.3739, 0.0972, 0.8675], ["C", "2i", 0.403, 0.8857, 0.299], ["C", "2i", 0.4145, 0.3879, 0.8097], ["H", "2i", 0.0083, 0.5608, 0.2391], ["H", "2i", 0.0733, 0.693, 0.7801], ["H", "2i", 0.0377, 0.2278, 0.461], ["H", "2i", 0.0955, 0.6018, 0.9078], ["H", "2i", 0.106, 0.1863, 0.0376], ["H", "2i", 0.1287, 0.7493, 0.1352], ["H", "2i", 0.136, 0.1218, 0.1751], ["H", "2i", 0.1228, 0.2296, 0.6657], ["H", "2i", 0.1577, 0.544, 0.6089], ["H", "2i", 0.2272, 0.1038, 0.4466], ["H", "2i", 0.2481, 0.3224, 0.403], ["H", "2i", 0.2726, 0.9749, 0.5796], ["H", "2i", 0.2888, 0.5102, 0.0475], ["H", "2i", 0.3091, 0.0188, 0.9256], ["H", "2i", 0.3512, 0.6159, 0.5359], ["H", "2i", 0.3664, 0.2164, 0.1329], ["H", "2i", 0.3889, 0.6985, 0.3911], ["H", "2i", 0.3727, 0.0248, 0.3053], ["H", "2i", 0.3708, 0.5194, 0.8286], ["H", "2i", 0.4379, 0.6518, 0.6917], ["O", "2i", 0.2738, 0.9799, 0.7497], ["O", "2i", 0.3178, 0.7977, 0.3791], ["O", "2i", 0.3269, 0.2722, 0.8815], ["O", "2i", 0.4022, 0.8701, 0.0971], ["N", "2i", 0.2232, 0.4214, 0.1952], ["N", "2i", 0.3516, 0.3627, 0.5883]], "relaxed_in": "r²SCAN+rVV10", "starting_structure": "a measured one from the Crystallography Open Database"}, "ground_state": {"method": "r²SCAN+rVV10", "program": "dft", "energy_above_hull_meV_per_atom": 211, "magnetic_order": "none"}, "notes_on_the_results": {"notes": ["The remaining notes are on the crystal's structure and ground state.", "Its volume ends 6% smaller than in the measured structure from which it began. The calculation leaves out thermal and zero-point expansion."], "on_the_method": {"known_error": "We have no test on crystals of molecules or on bands as narrow as its holes', whose masses depend strongly on the functional, and whose real carriers often hop as small polarons."}}, "run_times": {"this_property": ["r²SCAN+rVV10 single point with band energies, 5 runs (74 atoms, 24 k-points): from 29 s (bands at 287 k-points) to 70 s (bands at 320 k-points) on 16 vCPUs, summing to 3.8 min.", "BoltzTraP2, band interpolation and Boltzmann transport (74 atoms, 5 bands, 478 irreducible k-points): 6 s on 4 vCPUs (AMD EPYC).", "Together these used 61 vCPU-minutes."]}}